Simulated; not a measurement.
{"formula": "HfZrTiPd4As4", "space_group": "Pm", "property": "plasma frequency and Fermi velocity", "method": {"name": "r²SCAN", "program": "The DFT code and BoltzTraP2 26.3.1", "known_error": "In our tests on 28 metals, its plasma frequencies missed the measured ones by 13% in the median and were mostly too high, most of all in the magnets Fe and FeSn, at 1.7 and 2.6 times the measured."}, "notes": ["BoltzTraP2 interpolated the bands from 770 irreducible k-points. The sums over the Fermi surface are at 300 K, without spin–orbit coupling. The plasma frequency is Drude's, unscreened. All electrons are taken to have one mean free path λ, which isn't calculated. Correlations that make electrons heavier are left out."], "caution": "Some of these results are doubtful; see the notes after them.", "values": {"plasma_frequency_eV": 1.06, "rms_fermi_velocity_1e5_m_per_s": 2.37, "resistivity_times_mean_free_path_1e-16_ohm_m2": 115, "lowest_plasma_frequency_eV": 0.84, "highest_plasma_frequency_eV": 1.22, "resistivity_times_mean_free_path_along_best_axis_1e-16_ohm_m2": 91.3, "resistivity_times_mean_free_path_along_worst_axis_1e-16_ohm_m2": 189}, "structure": {"cell": {"a": 6.537, "b": 3.887, "c": 7.651, "beta": 90.18}, "sites": [["Hf", "1a", 0, 0, 0], ["Zr", "1b", 0.4291, 0.5, 0.4931], ["Ti", "1b", 0.9204, 0.5, 0.6256], ["Pd", "1a", 0.1033, 0, 0.3692], ["Pd", "1a", 0.6119, 0, 0.7536], ["Pd", "1b", 0.3144, 0.5, 0.8713], ["Pd", "1b", 0.8322, 0.5, 0.2484], ["As", "1a", 0.1984, 0, 0.6835], ["As", "1a", 0.7109, 0, 0.4367], ["As", "1b", 0.2419, 0.5, 0.1859], ["As", "1b", 0.7209, 0.5, 0.9323]], "relaxed_in": "r²SCAN", "starting_structure": "a calculated one from the Open Quantum Materials Database"}, "ground_state": {"method": "r²SCAN", "program": "dft", "energy_above_hull_meV_per_atom": 13, "magnetic_order": "none"}, "notes_on_the_results": {"notes": ["The plasma frequency is 1.22 eV at 19° from [101], 1.09 along b and 0.84 at 10° from [10−1], with a root mean square of 1.06. On their own k-mesh, these sums have 0.14 states per eV and atom at the Fermi level.", "The resistivity times λ is 91.3 × 10⁻¹⁶ Ω m² at 20° from [101], 101 along b and 189 at 11° from [10−1], with a harmonic mean of 115.", "In this method it has few carriers, whose number rests on a slight overlap of the bands, so these figures are only rough."]}, "run_times": {"this_property": ["r²SCAN single point with band energies, 5 runs (11 atoms, 216 k-points): from 21 s (bands at 105 k-points) to 53 s (bands at 320 k-points) on 16 vCPUs (AMD EPYC), summing to 3.5 min.", "BoltzTraP2, band interpolation and Boltzmann transport, 3 runs (11 atoms, 4 bands): from 3 s (105 irreducible k-points) to 5 s (770 irreducible k-points) on 4 vCPUs (AMD EPYC), summing to 11 s.", "Together these used 56 vCPU-minutes."]}}